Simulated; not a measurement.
{"formula": "Zn3P2S8", "space_group": "P-4n2", "property": "the gap in a hybrid made for molecules, with unscreened exchange at long range", "method": {"name": "a long-range corrected hybrid, starting from the crystal as relaxed in r²SCAN", "program": "dft", "settings": {"hybrid": "LC-wPBE"}, "run_in": "LC-ωPBE", "as_run": ["The DFT code calculated the crystal as relaxed in r²SCAN, with no atom moved, in LC-ωPBE, which has no exact exchange at short range and 100% at long range, on PBE."], "in_general": "CAM-B3LYP (Yanai et al., 2004) and LC-ωPBE (Vydrov and Scuseria, 2006) lack a crystal's screening. Spin–orbit coupling and zero-point motion are left out. Allowing for those, in our tests CAM-B3LYP's gaps were 1 to 3 eV too wide in semiconductors and main-group oxides, and LC-ωPBE's 4 to 5, reaching 5 and 7 with partly filled d shells. CAM-B3LYP was within about 1 eV in alkali halides and alkaline-earth fluorides. The DFT code gives the levels and the moments. Our own scripts find the band edges, taking levels between the k-mesh's points from a like hybrid of shorter range."}, "notes": ["The DFT code calculated the crystal as relaxed in r²SCAN, with no atom moved, in LC-ωPBE, which has no exact exchange at short range and 100% at long range, on PBE."], "values": {"band_gap_by_LC-ωPBE_in_eV": 8.65}, "structure": {"cell": {"a": 7.833, "c": 9.096}, "sites": [["Zn", "2a", 0, 0, 0], ["Zn", "4h", 0, 0.5, 0.0154], ["P", "4f", 0.2423, 0.2577, 0.25], ["S", "8i", 0.0235, 0.7485, 0.8622], ["S", "8i", 0.0312, 0.237, 0.3749]], "relaxed_in": "r²SCAN", "starting_structure": "a measured one from the Crystallography Open Database"}, "notes_on_the_results": {"notes": ["Band gap (LC-ωPBE): 8.65 eV, direct, at Γ. r²SCAN's own gap is 2.72 eV, and direct."]}, "run_times": {"this_calculation": ["LC-ωPBE single point (26 atoms, 3×3×3 k-mesh): 2.2 min on 16 vCPUs (Intel Xeon).", "The DFT code, double-range-separated hybrid single point with band energies (26 atoms, 3×3×3 k-mesh, bands at 5 k-points): 11 min on 16 vCPUs (Intel Xeon).", "Together these used 3.6 vCPU-hours."]}}